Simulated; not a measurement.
{"formula": "Hf4NiZn", "space_group": "P4/mcc", "property": "optical response and colour of a metal", "method": {"name": "r²SCAN", "program": "dft", "known_error": "In our tests on 21 metals, its reflectance near 633 nm missed the measured one by 4 percentage points in the median, but by 19 to 28 in copper, TiN and AuAl₂, and in an earlier test by 38 in VN."}, "notes": ["The spectrum is that of independent particles, without local fields or spin–orbit coupling. The free electrons' damping isn't calculated, but taken as 0.1 eV. The transitions between bands are smeared by 0.1 eV, and their lifetimes, which would smooth peaks and dips, are left out.", "A reflectance is a flat surface's at normal incidence, and the colour is that of its mirror reflection in daylight. They and ε are means over polarisations. The film is free-standing and has that mean ε, and the sunlight is AM1.5G. The sphere is far smaller than the wavelength, and a value for a range is a mean over photon energy.", "The lowest plasmon is taken as the first energy at which ε₁ rises through zero with an ε₂ under 2, or under 5 if that zero is sharp. The strongest peak of energy loss can lie far higher. Over 8 eV ε₁ often grazes zero, so the plasmon can be many eV wide, and another zero could have counted. Its energy hasn't been tested against measurement."], "structure": {"cell": {"a": 6.589, "c": 5.128}, "sites": [["Hf", "8m", 0.1501, 0.3318, 0], ["Ni", "2a", 0, 0, 0.25], ["Zn", "2c", 0.5, 0.5, 0.25]], "relaxed_in": "r²SCAN", "starting_structure": "a calculated one from the Alexandria database"}, "values": {"unscreened_plasma_energy_of_free_electrons_eV": 3.25, "least_unscreened_plasma_energy_over_polarisations_eV": 3.12, "polarisation_of_plasmon_and_onset": "along c", "lowest_plasmon_eV": 16.53, "interband_onset_eV": null, "reflectance_percent": {"450 nm": 46, "550 nm": 57, "633 nm": 60, "650 nm": 61}, "permittivity_at_633_nm": {"ε1": -6.9, "ε2": 18}, "interband_ε2": {"0.5 eV": 114, "0.75 eV": 65, "1 eV": 45, "1.25 eV": 28, "1.5 eV": 23, "2 eV": 17, "3 eV": 11, "5 eV": 6.8}, "plasmonic_quality_−ε1/ε2_at_633_nm": 0.39, "colour_CIELAB": {"L*": 80, "a*": -1, "b*": 10, "C*": 10}, "sunlight_absorbed_by_an_opaque_piece_percent": 37, "daylight_through_a_10_nm_film_percent": 28, "width_of_hyperbolic_range_eV": 0.0, "absorption_of_a_small_sphere_in_water_um2_per_um3": {"400 to 700 nm": 20, "700 to 1350 nm": 5.0}, "mean_interband_ε2_from_800_to_2500_nm": 49}, "ground_state": {"method": "r²SCAN", "program": "dft", "energy_above_hull_meV_per_atom": 45, "magnetic_order": "none"}, "notes_on_the_results": {"notes": ["The free electrons' plasma energy is 3.25 eV (3.1 across c and 3.5 along c). The plasmon is given for light polarised along c, where the crystal conducts best. With the transitions between bands, the lowest plasmon lies at 16.53 eV, where that polarisation's ε₁ rises through zero and ε₂, with the free electrons' part, is 0.74.", "For light polarised along c, the ε₂ of the transitions between bands is already over 1 at 0.3 eV, the lowest energy that is looked at, so no onset is given. A clear window, in which it stays under 1 just above the plasmon, is looked for only where the plasmon lies under 5 eV.", "The absorption of a small sphere of it in water has no strong, clear peak between 0.5 and 5 eV, but rises to 60 μm² per μm³ by 5 eV. The sphere's plasmon needs ε₁ near −3.5 and a small ε₂.", "From 5.71 eV to 7.43 eV, ε₁ is negative for one polarisation and positive for another, and that is the widest of several such stretches. But to count as hyperbolic it has to be larger in size than ε₂ in both, and no such range is 0.05 eV wide. Within that stretch it comes nearest at 6.63 eV, where ε is 1.7 + 6.0i across c and −1.5 + 5.3i along c."]}, "run_times": {"this_property": ["r²SCAN single point with independent-particle optics (12 atoms, 300 k-points, 150-point k-mesh for the optics, 251 bands, k·p interpolation between the k-points): 3.9 min on 4 vCPUs (Intel Xeon)."]}}